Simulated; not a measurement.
{"formula": "CeFe2Ge2", "space_group": "I4/mmm", "property": "orbital make-up of the electronic states", "method": {"name": "r²SCAN, with Löwdin's projections of the states", "program": "our DFT code", "known_error": "In our tests on 61 crystals, our DFT code and VASP agreed within 0.05 eV on a centre and 1 point on a share nine times in ten, but another choice of orbitals often changes a share by 10 to 60% of itself, and typically moves a centre by 0.1 eV, or by 0.3 for an early metal's d and 0.7 for a metal's p."}, "notes": ["Our DFT code projects the states on free atoms' orbitals, made orthogonal by Löwdin's method, and our own script averages over energy, so counts and shares are approximate.", "A shell's centre is the mean energy of the middle 80% of its filled states, over all its element's atoms, and its marks are the means around their 10% and 90% points. Its count includes its share of the bonds, so a formally empty shell has one too.", "Energies are from the Fermi level, and states are counted down to −12 eV, or −17 for Ce 5d, Ge 4s and Ge 4p. A shell may have gaps between its marks, so its centre is a mean and needn't be a level. Weight in a distant band can pull a mark far out, and the centre too.", "Densities of states are of both spins, and are converged to about 5%, except beside narrow peaks and in dips. Those at the Fermi level are averaged over about 0.1 eV, so beside a steep edge they take in its tail.", "The rest of the states lies in shells that aren't named, such as most elements' outer s, or in no orbital, as between the atoms. Most metals' empty p shells aren't projected on, so their neighbours' counts and shares take in part of that weight.", "The d shell of Ce is wide enough to take in part of the neighbours' states, so its weight in the filled states and at the Fermi level can be too high.", "These states are calculated without spin–orbit coupling, which would split Ce 4f.", "The remaining notes are on the crystal's structure and ground state.", "r²SCAN leaves the 4f electron of trivalent Ce at the Fermi level, which can make an insulator a metal. A partly filled 4f shell has several states in r²SCAN, and a calculation can end in one that is up to 0.1 eV per atom above the lowest. r²SCAN puts the magnetic metals Cr, Fe and Co too low in energy beside many of their compounds, so one that has been made can seem unstable, most of all where that element is among its competing phases.", "r²SCAN can give a metal moments that are too large, or that the real one lacks, and can choose the wrong order."], "values": {"filled_shells": {"Ce 5d": {"electrons_per_atom": 2.4, "centre_eV": -2.65, "lower_mark_eV": -8.2, "upper_mark_eV": -0.5}, "Ce 4f": {"electrons_per_atom": 1.1, "centre_eV": -0.43, "lower_mark_eV": -2.0, "upper_mark_eV": -0.1}, "Fe 3d": {"electrons_per_atom": 6.7, "centre_eV": -2.72, "lower_mark_eV": -4.3, "upper_mark_eV": -0.6}, "Ge 4s": {"electrons_per_atom": 1.3, "centre_eV": -9.05, "lower_mark_eV": -10.3, "upper_mark_eV": -5.1}, "Ge 4p": {"electrons_per_atom": 3.1, "centre_eV": -3.02, "lower_mark_eV": -5.6, "upper_mark_eV": -1.0}}, "states_at_the_fermi_level_per_eV_per_atom": 0.39, "mean_states_per_eV_per_atom_in_ranges_from_the_fermi_level": {"−1.5 to 0 eV": 0.9, "−0.3 to 0 eV": 0.83, "0 to 0.3 eV": 0.33, "0 to 1.5 eV": 1.81}, "shares_at_the_fermi_level_percent": {"Ce 4f": 36, "Fe 3d": 36, "Ce 5d": 14, "Ge 4p": 9, "the rest": 4}, "states_at_the_fermi_level_per_eV_per_atom_of_its_element": {"Ce 5d": 0.28, "Ce 4f": 0.72, "Fe 3d": 0.36, "Ge 4s": 0.004, "Ge 4p": 0.088}}, "structure": {"cell": {"a": 3.998, "c": 11.011}, "sites": [["Ce", "2a", 0, 0, 0], ["Fe", "4d", 0, 0.5, 0.25], ["Ge", "4e", 0, 0, 0.3825]], "relaxed_in": "r²SCAN", "starting_structure": "a calculated one from the Materials Project"}, "ground_state": {"method": "r²SCAN", "program": "our DFT code", "energy_above_hull_meV_per_atom": 2, "magnetic_order": "ferromagnetic"}, "notes_on_the_results": {"notes": ["Within 1.5 eV of the Fermi level the density of states, per eV and atom and averaged over about 0.1 eV, is highest (3.94) at +1.40 eV. Within 1.5 eV of the Fermi level it is lowest (0.31) at +0.15 eV."]}, "run_times": {"this_property": ["Our DFT code, r²SCAN single point with density of states (5 atoms, 10×10×10 k-mesh, 18×18×18 k-mesh for the density of states, spin-polarised): 49 s on 16 vCPUs (AMD EPYC)."]}}